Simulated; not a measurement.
{"formula": "K3PaSn2S6", "space_group": "C2/m", "property": "point defect", "of": {"defect": "Pa on Sn's site"}, "method": {"name": "r²SCAN+rVV10 supercell at one k-point, searched from several starting structures in PBEsol, corrected for its size, and set against HSE06's band edges", "program": "VASP 6.6.1, with our DFT code for the band edges and the permittivity, and pydefect 0.10.1 for the correction"}, "notes": ["Charges from +3 to −1 were calculated, in a supercell of 48 atoms whose images lie 11.2 Å apart. There, at one mean-value k-point, away from Γ, VASP relaxed 21 defect structures with PBEsol, and then, with r²SCAN+rVV10, the best at each charge that the defect held. A relaxation stops, often at its first step in the second functional, once it is predicted to gain under 4 meV more in the first or 8 meV in the second, and that gain is counted. One that runs out of steps may have up to 50 meV left. The size correction (after Kumagai and Oba) uses a static permittivity of 7 to 42 by axis.", "Where Pa has a partly filled d or f shell, its levels are less sure, since r²SCAN misplaces such a shell. Much of the conduction-band bottom lies on Pa, whose 5f levels r²SCAN+rVV10 misplaces, so the defect's levels are less sure than usual.", "Each charge's spin was chosen at a k-point that splits degenerate levels, and in PBEsol unless another came close there, so a higher one may be the true one. Only the nearest neighbours are listed, so longer bonds may be left out.", "The remaining notes are on the crystal's structure and ground state.", "Few compounds of Pa have been made, so a missing competing phase is likelier than usual.", "The gap in r²SCAN+rVV10 is typically 20 to 30% too narrow, by our tests.", "With spin–orbit coupling a gap in r²SCAN+rVV10 is usually too narrow, so it needn't be nearer the real one than the gap without."], "values": {"host_band_gap_eV": 2.06, "stable_charges": [3, 2, 0], "further_charges_may_be_stable": true, "transition_levels": [{"charges": "+3/+2", "above_valence_band_eV": 0.46, "below_conduction_band_eV": 1.6}, {"charges": "+2/0", "above_valence_band_eV": 1.13, "below_conduction_band_eV": 0.93}], "formation_energy_with_fermi_level_at_valence_band_top_eV": {"+3": -1.53, "+2": -1.07, "+1": 0.12, "0": 1.19}, "formation_energy_with_fermi_level_in_mid_gap_eV": 0.99, "growth_for_these_energies": {"favours_the_defect": "most", "chemical_potentials_from_elements_at_0_K_eV": {"Pa": -3.94, "Sn": 0.0}, "in_equilibrium_with": ["elemental Sn", "solid K₃PaS₄ (structure by analogy)", "solid KPa₂S₅ (structure by analogy)"]}, "opposite_growth": {"chemical_potentials_from_elements_at_0_K_eV": {"Pa": -4.83, "Sn": -0.19}, "in_equilibrium_with": ["solid SnS from the Materials Project", "solid K₂SnS₃ from the Materials Project"], "adds_to_formation_energy_eV": 0.7}, "unpaired_electrons": {"+3": 0, "+2": 1, "0": 3}, "capture_of_a_carrier": {"charge_before": 0, "captures": "hole", "zero_phonon_line_eV": 1.07, "relaxation_energy_eV": 0.3, "mean_phonon_energy_meV": 29, "huang_rhys_factor": 10.4, "classical_barrier_to_nonradiative_capture_eV": 0.48, "emission_peak_if_radiative_eV": 0.76, "emission_width_at_300_K_eV": 0.31}}, "structure": {"cell": {"a": 7.24, "b": 12.52, "c": 7.479, "beta": 108.74}, "sites": [["K", "2a", 0, 0, 0], ["K", "4g", 0, 0.3246, 0], ["Pa", "2d", 0, 0.5, 0.5], ["Sn", "4h", 0, 0.1653, 0.5], ["S", "4i", 0.2609, 0, 0.7071], ["S", "8j", 0.2228, 0.3454, 0.7049]], "relaxed_in": "r²SCAN+rVV10", "starting_structure": "a calculated one from the Alexandria database"}, "ground_state": {"method": "r²SCAN+rVV10", "program": "our DFT code", "energy_above_hull_meV_per_atom": 0, "magnetic_order": "none"}, "notes_on_the_results": {"notes": ["Aligned by the mean electrostatic potential, HSE06's valence-band top lies 0.19 eV below r²SCAN+rVV10's, and its conduction-band bottom 0.59 eV above r²SCAN+rVV10's, whose gap is 1.28 eV with the supercell's settings. These values leave out spin–orbit coupling, which narrows the ground state's gap by 0.16 eV. Unless it is said below, a deep level stays put while those edges move, so its depth changes by that edge's shift.", "The level (+2/0) takes more than one electron at once, but there the charge +1 lies 0.06 eV higher, so near that a negative U isn't shown.", "At a charge of +3, it has 6 S at 2.67 Å, where Sn had 6 S at 2.90 Å. At a charge of +2, with one unpaired electron and 90% of the atoms' spin on one Pa, it has 6 S at 2.75 Å, where Sn had 6 S at 2.90 Å. At a charge of 0, with three unpaired electrons and 90% of the atoms' spin on four Pa, it has 6 S at 2.74 Å, where Sn had 6 S at 2.90 Å.", "At a charge of 0 the defect can capture a hole from the valence-band top, which frees 1.07 eV. The atoms then move, by 1.5 amu^½ Å in mass-weighted distance, and give 0.30 eV to phonons, so the emission peaks at 0.76 eV. Of that relaxation, 0.19 eV is the correction for the cell's size, mostly for the ions' polarisation beyond it. The motion and its forces are only those within the cell. By the forces that set off that motion, the phonons' mean energy is 29 meV, and so the Huang–Rhys factor is 10. That makes the band 0.22 eV wide at half its height in the cold, and 0.31 eV at 300 K. The two states' parabolas cross 0.48 eV up, which is the classical barrier to capture without light. Any error in HSE06's gap passes into these energies. This capture is at the level (+1/0), 1.07 eV above the valence-band top and 0.99 eV below the conduction-band bottom. That isn't among the levels above, since the state at a charge of +1 misses being stable by 0.06 eV where it comes nearest. In that state, with two unpaired electrons and 67% of the atoms' spin on two Pa, it has 6 S at 2.75 Å, where Sn had 6 S at 2.90 Å. Stiff modes rule the phonons' mean energy, so the Huang–Rhys factor is a lower bound. In our tests in GaN, this method's emission peaks were 0.15 to 0.9 eV too low.", "With the Fermi level less than 0.54 eV above the valence-band top its energy is below zero, so it would form until it had pushed the Fermi level back."], "on_the_method": {"known_error": "This sort of defect wasn't checked systematically, but donors' levels deeper than 0.1 eV were 0.4 eV from measured ones on average, and anion vacancies' 0.6 eV; formation energies were 0.5 eV off for Schottky and Frenkel pairs, nearly all in halides, and a like calculation of neutral oxygen vacancies was 0.8 eV off."}}, "run_times": {"this_property": ["Our DFT code, r²SCAN single point, 2 runs (12 atoms): 7 s (30 k-points) and 18 s (5×5×5 k-mesh) on 4 vCPUs (AMD EPYC).", "Our DFT code, r²SCAN single point with band energies, 2 runs (12 atoms, 30 k-points): 7 s (bands at 56 k-points) and 9 s (bands at 77 k-points) on 16 vCPUs (AMD EPYC).", "Our DFT code, r²SCAN single point with band energies (12 atoms, 63 k-points, bands at 4 k-points): 15 s on 4 vCPUs (AMD EPYC).", "Our DFT code, HSE06 single point with band energies (12 atoms, 60 k-points, bands at 4 k-points): 3.3 min on 16 vCPUs (Intel Xeon).", "Our DFT code, r²SCAN DFPT Γ-point phonons, permittivity and Born charges with their ground state (12 atoms, 84 k-points, 128-point k-mesh for the field's response in a reduced basis, 1,152-point k-mesh for the sum of the electric susceptibility): 14 min on 16 vCPUs (AMD EPYC).", "pydefect, finite-size charge corrections, 25 runs: 1 to 3 s each on 4 vCPUs (AMD EPYC), summing to 56 s.", "Its runs, timed or not, include those on the perfect crystal, and any on an element, but not those behind its hull of competing phases."]}}